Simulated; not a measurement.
{"property": "binding of a point defect to a dislocation", "host": "Si", "host_structure": "diamond-cubic", "dislocation": "Frank partial of vacancy type", "burgers_vector": "1/3⟨111⟩, 3.14 Å long", "line": "⟨110⟩", "fault_plane": "{111}", "form": "5/7 ring, with every atom fourfold (rings as seen along the line), which in r²SCAN lies 0.07 eV/Å above the lowest form found", "defect": "W in place of Si", "series": ["Substitutes for Si, and its vacancy, at the Frank partial of vacancy type in Si, by defect", "W in place of Si at the dislocations of Si, by dislocation", "Substitutional W at the Frank partial of vacancy type in diamond-cubic elements, by host"], "definition": "The defect's energy in the perfect crystal less that at its best place found at the core, each over the same cell without it, so that a positive value means attraction. The defect is defined by the atoms added and removed, and may take any shape. The main value has the Fermi level at the middle of each method's own gap, and on each side the charge that HSE06 makes stable there, among those found. The cores' own bands keep their filling.", "cell": "A periodic cell of 616 atoms, 15.4 Å long along the line, has two straight dislocations of opposite sign, joined by a ribbon of intrinsic stacking fault. Each lies 16 Å from the nearest other, and the cell was strained to cancel its mean stress, except along the line. One dislocation takes the defect.", "method": "Plane-wave PAW DFT in our DFT code, at 0 K, with no vibrations or spin–orbit coupling. Every run has a cutoff of 330 eV (the middle of its fade, and below the program's default for many elements) and Gaussian smearing of 0.01 eV. r²SCAN relaxed the structures, at its own lattice. The values in HSE06 and a dielectric-dependent r²SCAN hybrid (8.5% exact exchange, which is 1/ε∞ in r²SCAN) are single points on those. Each supercell's energy follows our DFT code's search for lower electronic states, magnetic ones included. The reference is a perfect supercell of 576 atoms with the same length along the line. Forces are under 0.02 eV/Å, at the k-point (¼, ¼, ¼). Charged cells have Kumagai and Oba's correction, with r²SCAN's static permittivity (a mean of 11.7), and the two cells are aligned by the potential at the atoms farthest from the cores. A charge counts only where our own test finds its carriers bound to the defect, and not spread through the cell or along a core. A carrier that only a hybrid's own relaxation would trap is missed.", "search": "At the core the learned potential PET-MAD made 65 relaxations, from unlike sites and from random leaps. At each charge of the main search another learned potential relaxed 45 starts. DFT relaxed 24 structures: the lowest of those and some sites picked for their strain or bonding, and at other charges its own lowest and some with a bond opened. The perfect crystal was searched likewise, with 14 in DFT.", "known_errors": "This kind of calculation missed its small check against measurements. In Si, r²SCAN binds neutral O 44% and neutral B 90% more strongly than measured, and neutral Au 53% more weakly, though measurements average over sites. A weaker check of sites, mostly against images of nitride alloys, passed with 9 of 10: in eight cases in GaN, AlN and diamond (four from one experiment) r²SCAN puts the solute on the observed side of the core, as its size alone would, and in GaN it picks the dislocation that gathers more Al, but not the one that gathers more Mg. Binding energies in other hosts, and the charge levels, are unchecked. In 15 repeats, a cell with 1.8 times the atoms changed r²SCAN's binding by 0.025 eV (3%) on average, and by up to 0.08 eV (20%) for a charged dopant in GaAs. In 5, a longer line changed it by 0.016 eV (1%) on average. In 29 random cases, two searches from different seeds, one twice as wide and neither with exchanges of atoms, gave main values within 0.05 eV in 25. For a vacancy and an interstitial in SiC they differed by 0.6 and 0.7 eV (19 and 66%). In 6 cases the energy at some charge differed by over 0.1 eV, so the other charges and the levels are less sure. On 67 bindings in 14 semiconductors, r²SCAN in VASP differed by 0.024 eV (2%) on average, and at most by 0.18 eV (43%), for Cu in InP. That leaves out five in which VASP ended in another spin state, and those in which it gave no value. In 58 tests of r²SCAN, PBEsol and RPBE on small cells, these settings gave forces within 0.5% of those at 600 eV with the default cores.", "charge": {"at_the_core": 0, "in_the_perfect_crystal": 0}, "binding_energy_eV": {"r²SCAN": 1.96, "HSE06": 2.14, "dielectric-dependent r²SCAN hybrid": 1.91}, "agreement": "All find attraction. They span 0.23 eV, or 11% of their mean size.", "by_charge": {"+2": {"r²SCAN at the core": "6 Si at 2.40–2.53 Å, 0.0 μB, but not stable while the clean core is neutral, so the core itself may hold these carriers", "r²SCAN in the perfect crystal": "9 Si at 2.40–2.87 Å, 0.0 μB, and metastable, as freeing carriers to a band gains 0.95 eV"}, "+1": {"r²SCAN at the core": "6 Si at 2.42–2.63 Å, 1.0 μB, but not stable while the clean core is neutral, so the core itself may hold these carriers", "r²SCAN in the perfect crystal": "9 Si at 2.41–2.91 Å, 1.0 μB, and metastable, as freeing carriers to a band gains 0.79 eV"}, "0": {"r²SCAN at the core": "9 Si at 2.43–2.93 Å, 0.0 μB", "r²SCAN in the perfect crystal": "4 Si at 2.44 Å, 2.0 μB", "binding_eV": {"r²SCAN": 1.96, "HSE06": 2.14}}, "−1": {"r²SCAN at the core": "9 Si at 2.42–2.88 Å, 1.0 μB", "r²SCAN in the perfect crystal": "4 Si at 2.41 Å, 1.0 μB", "binding_eV": {"r²SCAN": 2.25, "HSE06": 2.44}}, "−2": {"r²SCAN at the core": "9 Si at 2.41–2.85 Å, 0.0 μB, but not stable while the clean core is neutral, so the core itself may hold these carriers", "r²SCAN in the perfect crystal": "4 Si at 2.39 Å, 0.0 μB, and metastable, as freeing carriers to a band gains 0.25 eV"}}, "charge_levels": {"about": "Transitions between the charges that count, in eV above the perfect crystal's valence edge, so with no shallow, hydrogen-like ones. HSE06 has only the charges that r²SCAN makes stable, or nearly so, in or near its gap, at the core or in the crystal. The core's are given only within the window in which the clean core stays neutral, as judged by the clean array's bands and by opening a bond to trap two carriers.", "r²SCAN": {"crystal's_gap": 0.77, "in_the_perfect_crystal": "none found", "window": [0.15, 0.54], "at_the_core": {"0/−1": 0.5}, "binding_eV_with_the_Fermi_level_at_the_window's_ends": [1.96, 2.0]}, "HSE06": {"crystal's_gap": 1.15, "in_the_perfect_crystal": {"0/−1": 1.11}, "window": [0.17, 0.92], "at_the_core": {"0/−1": 0.81}, "binding_eV_with_the_Fermi_level_at_the_window's_ends": [2.14, 2.25]}}, "by_place": {"about": "r²SCAN's binding at each unlike place that it relaxed, with the charge 0 there and in the perfect crystal.", "columns": ["x from the core's middle (Å)", "y", "the clean site's volume (% over the crystal's)", "nearest atoms", "binding (eV)"], "rows": [[1.2, 1.0, -5.0, "9 Si at 2.43–2.93 Å, with 0 μB, for 2 in the crystal", 1.96], [1.0, -0.8, 5.8, "6 Si at 2.40–2.62 Å, with 0 μB, for 2 in the crystal", 1.82], [0.1, 1.3, -5.0, "6 Si at 2.36–2.67 Å, with 0 μB, for 2 in the crystal", 1.69], [1.1, 1.1, -5.0, "7 Si at 2.43–2.75 Å, with 0 μB, for 2 in the crystal", 1.63], [0.4, -0.2, -3.4, "6 Si at 2.37–2.60 Å, with 0 μB, for 2 in the crystal", 1.49], [-2.2, 1.3, -10.0, "6 Si at 2.39–2.55 Å, with 0 μB, for 2 in the crystal", 0.81], [2.6, 2.6, 9.8, "4 Si at 2.45–2.60 Å", 0.5], [-7.3, 10.8, 0.2, "4 Si at 2.42–2.46 Å", 0.01, "between the dislocations"]]}, "structures_in_r²SCAN": {"about": "Of the main states. Atoms are given in Å from the guest, with z along the line, and at the core y normal to {111}. The crystal's nearest neighbours are 2.36 Å apart. A Löwdin charge depends on its basis, and suits only a comparison of the two places.", "clean_core": {"period_ang": 3.85, "in_7.70_ang_of_line": {"rings_of_3_4_5_or_7_atoms": {"5": 4, "7": 6}, "atoms_without_their_four_usual_neighbours": {}}, "shortest_and_longest_bonds_ang": {"Si–Si": [2.26, 2.56]}, "least_and_greatest_bond_angle_deg": [85, 134]}, "at_the_core": {"ang_from_the_core's_middle": 1.6, "side": "away from the extra half-plane (stretched)", "clean_site's_Voronoi_volume_percent_over_the_crystal's": -5.0, "clean_site's_neighbours": {"Si": 4}, "electron's_potential_energy_at_the_clean_site_over_the_far_atoms'_eV": 0.25, "nearest_atoms": "9 Si at 2.43–2.93 Å", "ang_off_its_site": 2.11, "host_atoms_that_moved_over_0.3_bonds": 2, "Lowdin_charge_e": 0.12, "moment_added_to_the_cell_muB": 0.0, "atoms": ["W 0.00 0.00 0.00", "Si -2.15 0.08 -1.13", "Si -0.64 -2.24 -0.72", "Si 1.60 -0.98 1.59", "Si 1.28 -0.88 -2.09", "Si -1.15 -1.12 2.11", "Si 0.41 2.67 -0.08", "Si 1.43 1.58 1.83", "Si -1.90 2.23 -0.09", "Si 1.35 1.57 -2.07", "Si 0.58 -2.07 3.46", "Si -2.36 0.26 -3.51", "Si -4.24 -0.18 -0.12"]}, "in_the_perfect_crystal": {"nearest_atoms": "4 Si at 2.44 Å", "ang_off_its_site": 0.0, "host_atoms_that_moved_over_0.3_bonds": 0, "Lowdin_charge_e": 0.45, "moment_added_to_the_cell_muB": 2.0, "guest's_Hirshfeld_moment_muB": 1.46, "relaxation_volume_from_the_cell's_pressure_ang3": 6.2, "atoms": ["W 0.00 0.00 0.00", "Si 1.15 -0.82 -1.99", "Si 1.15 -0.82 1.99", "Si 0.00 2.44 0.00", "Si -2.30 -0.81 0.00", "Si -0.01 0.00 3.87", "Si -0.01 0.00 -3.87", "Si -1.12 3.16 1.94", "Si 3.36 0.00 1.93", "Si 2.24 3.16 0.00", "Si -3.36 0.00 1.94", "Si -3.36 0.00 -1.94", "Si -1.12 3.16 -1.94", "Si -2.23 -3.17 0.00", "Si 1.12 -3.17 1.93", "Si 1.12 -3.17 -1.93", "Si 3.36 0.00 -1.93"]}}, "run_times": ["r²SCAN relaxation of the host alone in the dipole's cell, with a search for lower electronic states, in our DFT code (616 atoms): 462 s on 32 vCPUs (AMD EPYC).", "a search of a defect's sites and shapes, with the learned potential PET-MAD, 2 runs (576 to 616 atoms): 308 to 361 s each on 16 vCPUs (AMD EPYC).", "r²SCAN relaxation of the defect in the dipole's cell, with a search for lower electronic states, in our DFT code, 24 runs (616 atoms): 51 to 153 s each on one H100.", "relaxations with a learned potential, and not DFT, 10 runs (576 to 616 atoms): 5 to 19 s each on one shared H100.", "r²SCAN relaxation of the host after the guest has left, in the dipole's cell, with a search for lower electronic states, in our DFT code, 8 runs (616 atoms): 32 to 47 s each on one H100.", "HSE06 single point of the defect in the dipole's cell, with a search for lower electronic states, in our DFT code, 5 runs (616 atoms): 64 to 114 s each on one H100.", "HSE06 single point of the host alone in the dipole's cell, with a search for lower electronic states, in our DFT code (616 atoms): 51 s on one H200.", "r²SCAN relaxation of carriers that the clean core traps, in the dipole's cell, with a search for lower electronic states, in our DFT code, 2 runs (616 atoms): 401 to 707 s each on 32 vCPUs (AMD EPYC).", "dielectric-dependent r²SCAN hybrid single point of the defect in the dipole's cell, with a search for lower electronic states, in our DFT code (616 atoms): 83 s on one H100.", "dielectric-dependent r²SCAN hybrid single point of the host alone in the dipole's cell, with a search for lower electronic states, in our DFT code (616 atoms): 67 s on one H200.", "r²SCAN relaxation of the host alone in the perfect supercell, with a search for lower electronic states, in our DFT code (576 atoms): 321 s on 32 vCPUs (AMD EPYC).", "r²SCAN relaxation of the defect in the perfect supercell, with a search for lower electronic states, in our DFT code, 14 runs (576 atoms): 43 to 161 s each on one H100.", "HSE06 single point of the defect in the perfect supercell, with a search for lower electronic states, in our DFT code, 3 runs (576 atoms): 59 to 161 s each on one H100.", "HSE06 single point of the host alone in the perfect supercell, with a search for lower electronic states, in our DFT code (576 atoms): 47 s on one H100.", "dielectric-dependent r²SCAN hybrid single point of the defect in the perfect supercell, with a search for lower electronic states, in our DFT code (576 atoms): 68 s on one H100.", "dielectric-dependent r²SCAN hybrid single point of the host alone in the perfect supercell, with a search for lower electronic states, in our DFT code (576 atoms): 56 s on one H200."]}